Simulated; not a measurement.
{"film": "amorphous In–Ga–Zn oxide (In:Ga:Zn = 1:4:1)", "defect": "an oxygen vacancy", "method": "Plane-wave PAW DFT in VASP 6.6.1, with the potentials In_d, Ga_d_GW, Zn, O and H, at 450 eV, in a periodic amorphous cell of about 72 metal atoms, made self-consistent at the one k-point (¼, ¼, ¼). Each run begins with a rough one in PBEsol, which in a charged cell gives a BRMIX warning, as it starts from neutral atoms. Every run is a single point at a structure that r²SCAN relaxed in our DFT code, in a cell that a learned potential had quenched. A defect's structure is a minimum from a search about one site. It needn't be the lowest there, nor its charge the stable one. The cell has one defect for about 100 O, and a uniform background cancels any charge. Its O are matched to the perfect film's by the least movement, which also names any vacant site, and a distance from the defect is from the nearest of that site and its H. The O K edge is the absorption of X-rays by one O's 1s electron, in the dipole approximation, as the mean of three polarisations. The cell is made self-consistent, without spin, with a whole 1s electron or half of one taken from that O and from the cell, in the meta-GGA r²SCAN or LAK. With that density held, the empty levels are found at four special k-points. A line's energy is its level, plus the cost in total energy of the whole hole in the same functional, plus one constant for each method, which puts crystalline ZnO's highest peak at 537.6 eV, the median of seven published spectra, which span 1.1 eV. Lines are Gaussians, 1 eV wide at half height, and there are no vibrations or excitations of a second electron. Everything is for 528 to 548 eV. The edge is where the cross-section first reaches 0.25 Mb, the mean energy is weighted by it, and a peak is a maximum that stands out by 3% of the highest. An initial-state shift is the depth of r²SCAN's 1s level with no hole, less the mean in the perfect cell. For that, the levels of the half of the atoms that lie furthest from the defect are aligned with the perfect cell's. The O is the hydroxyl's, or at a vacancy the one within 4 Å whose level the vacancy changes most, up or down. It's compared with the O at the same site of the perfect film. A film's spectrum would be the mean over all its O. In, Ga and Zn count as bonded to O within 2.65, 2.35 and 2.5 Å, and to H within 2.45, 2.2 and 2.25, and H to O within 1.3.", "film's_making": "The film is modelled by 8 cubic, periodic and stoichiometric cells of 174 atoms, with no surface and no hydrogen of their own. A learned potential cooled each from a melt, at 10 K/ps from 1,900 to 700 K, at no pressure. r²SCAN relaxed the cells to zero pressure, though a cube keeps a shear stress of about 1 GPa, and aged them: it put a vacancy (neutral, and +2) or a proton at each O, or a hydride beside each metal atom, relaxed, undid that and relaxed again, and kept any form that was over 0.04 eV lower with no O–O or metal–metal bond. A wider search can still find lower ones. A sputtered or ALD film isn't made so, and its structure may differ.", "known_errors": "At three sites in r²SCAN with a whole hole, a 3×3×3 mesh in place of the four k-points changed the cross-section by 1% on average, and moved the edge and peaks by at most 0.1 eV, though a faint peak can come or go. No larger cell was tried, and no second code has repeated a spectrum.", "lab_check": "Six measured peaks of crystalline β-Ga₂O₃, In₂O₃ and Mg(OH)₂ were compared with our nearest ones. On the scale that we had fixed beforehand, from the highest peaks of ZnO and MgO, r²SCAN's with a whole hole were 1.0 eV off on average, or 30% of the peaks' spacing, which misses our bar of 15%. That matched different peaks of MgO, so after seeing the spectra we set the scale here on ZnO alone. On it the miss is 0.5 eV (15%) with a whole hole in either functional, which is no fresh test. Half a hole does as well on the oxides, but gives no separate first peak in the hydroxide. The heights weren't checked, and we found no measured spectrum of a film like these or of a defect.", "series": "O K edges: oxygen vacancies in amorphous In–Ga–Zn oxide (In:Ga:Zn = 1:4:1)", "cell": {"name": "cell 5, site 85", "atoms_with_no_defect": "In12 Ga48 Zn12 O102", "side_Å": 12.86, "film's_density_g/cm³": 5.53}, "charge": "0", "metals_about_the_vacant_site_in_the_perfect_film": "InGa2", "atoms_within_4_Å_of_the_defect_or_described_below,_by_their_numbers_in_this_cell,_xyz_in_Å": "the vacant site: 0.00 0.00 0.00; Ga 18: 1.63 -0.65 -0.28; In 2: -1.26 -1.32 -0.15; Ga 16: -0.33 2.22 1.26; O 113: 1.23 2.36 0.34; O 133: -0.27 0.99 2.61; O 156: -2.27 -0.56 1.60; O 148: -2.37 0.04 -1.66; O 78: 2.54 -0.13 1.48; O 93: -2.01 2.22 0.40; O 99: 1.91 -2.44 0.45; Ga 39: -2.35 1.85 -1.35; O 88: -0.77 -3.04 1.06; O 83: 2.03 -1.64 -2.03; Ga 25: 1.47 0.41 2.98; O 82: 3.12 0.80 -0.91; O 118: 0.53 -1.39 3.05; Ga 49: -1.23 -0.73 3.10; Ga 45: 0.81 -2.80 1.91; O 117: 1.43 1.04 -3.28; Zn 64: -3.18 1.09 1.69; O 87: -1.26 2.53 -2.64; O 166: -2.37 -2.85 -1.33; In 4: 0.94 -1.03 -3.71; Ga 34: 2.64 1.93 -2.27; Ga 56: 1.78 -3.40 -1.13", "O": "atom 133", "is": "the most changed O within 4 Å", "neighbours_(and_how_many_O_each_metal_has)": "Ga at 1.82 Å (4 O), Ga at 1.87 Å (5 O), Ga at 2.03 Å (5 O)", "from_the_defect_Å": 2.81, "in_the_perfect_film": "Ga at 1.85 Å (5 O), Ga at 1.87 Å (5 O), Ga at 1.99 Å (5 O)", "moved_from_there_Å": 0.12, "initial-state_shift_in_r²SCAN_eV": -0.41, "of_which_the_change_from_the_perfect_film_eV": 0.24, "absorption_in_the_perfect_film": {"cross-section_in_Mb_at_every_0.5_eV_from_528_eV": {"r²SCAN, whole hole": "0.00 0.00 0.00 0.00 0.00 0.00 0.01 0.04 0.09 0.18 0.37 0.65 0.88 1.00 0.99 0.88 0.78 0.76 0.81 0.90 1.06 1.01 0.78 0.73 0.84 0.83 0.67 0.50 0.39 0.36 0.36 0.33 0.30 0.28 0.30 0.32 0.32 0.31 0.32 0.34 0.35", "r²SCAN, half a hole": "0.00 0.00 0.00 0.00 0.00 0.01 0.03 0.06 0.10 0.18 0.30 0.43 0.62 0.88 1.03 0.93 0.81 0.79 0.80 0.95 1.25 1.20 1.00 0.97 1.01 1.00 0.99 0.83 0.65 0.55 0.47 0.41 0.36 0.36 0.38 0.38 0.36 0.37 0.38 0.38 0.38", "LAK, whole hole": "0.00 0.00 0.00 0.00 0.00 0.00 0.02 0.04 0.09 0.18 0.37 0.61 0.79 0.93 0.98 0.91 0.81 0.78 0.79 0.86 1.01 0.95 0.73 0.68 0.78 0.81 0.68 0.51 0.40 0.37 0.35 0.32 0.29 0.28 0.30 0.32 0.31 0.30 0.31 0.33 0.33"}, "peaks_in_eV_(and_Mb)": {"r²SCAN, whole hole": "534.7 (1.02), 538.1 (1.08), 540.2 (0.86)", "r²SCAN, half a hole": "535.0 (1.03), 538.2 (1.28), 540.7 (1.01)", "LAK, whole hole": "534.9 (0.98), 538.1 (1.03), 540.3 (0.82)"}, "edge_eV": {"r²SCAN, whole hole": 532.73, "r²SCAN, half a hole": 532.8, "LAK, whole hole": 532.72}, "mean_energy_eV": {"r²SCAN, whole hole": 538.81, "r²SCAN, half a hole": 539.28, "LAK, whole hole": 538.82}}, "absorption_with_the_defect": {"cross-section_in_Mb_at_every_0.5_eV_from_528_eV": {"r²SCAN, whole hole": "0.00 0.00 0.00 0.00 0.00 0.00 0.01 0.03 0.11 0.24 0.41 0.64 0.75 0.79 0.95 1.02 0.89 0.79 0.79 0.90 1.07 1.04 0.79 0.64 0.67 0.73 0.69 0.56 0.42 0.39 0.38 0.35 0.32 0.30 0.29 0.32 0.34 0.32 0.31 0.31 0.31", "r²SCAN, half a hole": "0.00 0.00 0.00 0.00 0.00 0.01 0.03 0.06 0.12 0.20 0.36 0.53 0.61 0.71 0.87 0.93 0.87 0.81 0.83 0.99 1.26 1.26 1.04 0.92 0.86 0.83 0.90 0.85 0.71 0.62 0.51 0.43 0.38 0.35 0.37 0.40 0.39 0.37 0.36 0.36 0.33", "LAK, whole hole": "0.00 0.00 0.00 0.00 0.00 0.00 0.01 0.04 0.12 0.25 0.42 0.61 0.67 0.71 0.93 1.05 0.91 0.78 0.76 0.86 1.03 1.00 0.76 0.60 0.62 0.69 0.68 0.57 0.43 0.38 0.38 0.35 0.33 0.31 0.29 0.32 0.33 0.31 0.30 0.30 0.29"}, "peaks_in_eV_(and_Mb)": {"r²SCAN, whole hole": "535.4 (1.03), 538.2 (1.09), 540.5 (0.73)", "r²SCAN, half a hole": "535.4 (0.93), 538.2 (1.31), 541.1 (0.90), 545.5 (0.40)", "LAK, whole hole": "535.4 (1.05), 538.2 (1.05), 540.7 (0.70), 545.9 (0.34)"}, "edge_eV": {"r²SCAN, whole hole": 532.52, "r²SCAN, half a hole": 532.68, "LAK, whole hole": 532.5}, "mean_energy_eV": {"r²SCAN, whole hole": 538.82, "r²SCAN, half a hole": 539.28, "LAK, whole hole": 538.83}}, "change_from_the_perfect_film_eV": {"edge": {"r²SCAN, whole hole": -0.2, "r²SCAN, half a hole": -0.13, "LAK, whole hole": -0.22}, "mean energy": {"r²SCAN, whole hole": 0.02, "r²SCAN, half a hole": 0.0, "LAK, whole hole": 0.01}}, "run_times": ["r²SCAN ground state, with core levels and field gradients, in VASP, 2 runs (173 to 174 atoms): 490 to 896 s each on 16 vCPUs (AMD EPYC, Intel Xeon).", "r²SCAN single point with a core hole, and its absorption at that density, in VASP, 2 runs (173 to 174 atoms): 2,392 to 2,407 s each on 16 vCPUs (AMD EPYC, Intel Xeon).", "r²SCAN single point with half a core hole, and its absorption at that density, in VASP, 2 runs (173 to 174 atoms): 2,029 to 2,651 s each on 16 vCPUs (AMD EPYC, Intel Xeon).", "LAK single point with a core hole, and its absorption at that density, in VASP, 2 runs (173 to 174 atoms): 2,269 to 2,888 s each on 16 vCPUs (Intel Xeon).", "LAK ground state, with core levels and field gradients, in VASP, 2 runs (173 to 174 atoms): 801 to 847 s each on 16 vCPUs (Intel Xeon)."]}